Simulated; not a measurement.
{"formula": "Co2Ni2Rh", "space_group": "C2/m", "property": "Bader charges", "method": {"name": "r²SCAN, with Bader's analysis of the density", "program": "our DFT code", "known_error": "In our tests on over 100 crystals, our DFT code's and VASP's mean charges of an element differed by 0.01 e in the median, and by about 0.3 e at most, in perchlorates, where our DFT code's match a calculation with all the electrons."}, "notes": ["A Bader charge is not an oxidation state: in a salt it's usually smaller, and in an alloy it also counts how the atoms share the space.", "Our own script averages the atoms' charges, and gives any maximum of the density on a bond between two like atoms of a non-metal or metalloid to those atoms.", "Electrons between the atoms, as in an electride, count as an atom's unless the density has a maximum there.", "The remaining notes are on the crystal's structure and ground state.", "r²SCAN puts the magnetic metals Cr, Fe and Co too low in energy beside many of their compounds, so one that has been made can seem unstable, most of all where that element is among its competing phases.", "r²SCAN can give a metal moments that are too large, or that the real one lacks, and can choose the wrong order."], "caution": "The crystal's structure or ground state is in some doubt; see the notes after the results.", "values": {"mean_charges_e": {"Co": 0.23, "Ni": -0.02, "Rh": -0.44}, "mean_basin_volumes_Å3": {"Co": 10.5, "Ni": 10.7, "Rh": 14.7}}, "structure": {"cell": {"a": 7.959, "b": 3.607, "c": 5.615, "beta": 134.92}, "sites": [["Co", "4i", 0.4021, 0, 0.2077], ["Ni", "4i", 0.197, 0, 0.6005], ["Rh", "2a", 0, 0, 0]], "relaxed_in": "r²SCAN", "starting_structure": "a calculated one from the Alexandria database"}, "ground_state": {"method": "r²SCAN", "program": "our DFT code", "energy_above_hull_meV_per_atom": 28, "magnetic_order": "ferromagnetic"}, "notes_on_the_results": {"notes": ["The remaining notes are on the crystal's structure and ground state.", "The ground state leaves out spin–orbit coupling, which is strong on Rh, and can change or remove the moments, and with them the order and any gap."]}, "run_times": {"this_property": ["Our DFT code, r²SCAN single point with Bader charges (5 atoms, 1,792 k-points, spin-polarised): 56 s on 16 vCPUs (AMD EPYC)."]}}